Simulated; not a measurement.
{"what": "The passage of one Ar atom from the gas through monolayer 1H-MoS₂ with two neighbouring S vacancies in the upper face.", "series": ["Gases through monolayer 1H-MoS₂ with two neighbouring S vacancies in the upper face (the gas changes)", "Ar through openings in monolayer 1H-MoS₂ (the opening changes)"], "method": "Plane-wave PAW DFT in VASP 6.6.1, with Gaussian smearing of 0.01 eV, and a correction of the energy for the cell's dipole. Structures, and every value that names no other method, are from r²SCAN+rVV10 on Γ alone, at its own lattice constant. Structures, paths and vibrations are on quicker settings (450 eV, coarser grids and softer datasets), and the values under energies are single points at 500 eV. At each minimum and top the next lower total moment was tried too. So was the next higher, if the free guest and the empty sheet have that much, if moments were opposed, or if the gap for turning a spin was under 1.2 eV. Where a low-lying state had two or more unpaired electrons on separate atoms, one start with those opposed was tried as well. The values of HSE06+D3(BJ), rev-vdW-DF2, RPBE+D3(0) are single points at those structures, from r²SCAN+rVV10's lowest spin state and any of another total within 0.4 eV, and not their own minima or saddles. D3 is added by the library dftd3, with no three-body term. Each value under energies includes the change that r²SCAN+rVV10 gave on a shifted 2×2 k-mesh. The periodic cell is neutral, with one guest, and the sheet free-standing, with no substrate or field. Spin is collinear, with no spin–orbit coupling. Energies are static, with no zero-point or thermal terms, except where they say so.", "search": "The learned potential PET-MAD-S 1.6 proposed the structures. It relaxed the gas from 36 random places and turns within the sheet, each at a fixed height and within 1.9 Å of the defect's middle, and from ten above it. From 4 of the lowest of those in which the gas and the sheet stayed whole, it pulled the gas out to both sides, which gave no whole way through. For its well, r²SCAN+rVV10 also relaxed the gas from just over that middle. Minima were relaxed in r²SCAN+rVV10 with every atom free and the cell fixed. No way was tried on which the gas comes out in pieces or changes atoms with the sheet, and reactions weren't searched for, so a lower route or minimum may exist.", "lab_check": "This kind missed four of its five marks against measurements, in r²SCAN+rVV10, one of them only for want of two rates. The barriers out of bilayer silica's cage for Ar, Kr and Xe are 1% under, 11% over and 22% over those that we infer from release temperatures on Ru (Zhong et al., Adv. Funct. Mater. 29, 1806583), so their rise from Ar to Xe is 57% too steep. Ten wells on graphene are 19% deeper in all than values scaled from graphite's, and neon's twice as deep. Three wells' heights are within 4%. Of twelve measured limits on rates through perfect sheets, ten are met, and for two we have no rate. We found no measured barrier for a known vacancy, boundary or hole, so those are unchecked.", "known_errors": "The search can miss a lower path or minimum. Eight random cases were searched again, harder and from another seed: seven gave the same within 2 meV, and one a top 16% higher. In cells 1.8 times as large, three cases on graphene and h-BN had tops and wells within 7%. The other functionals are at the main one's lattice constant, so part of their spread is strain. In graphene and h-BN, RPBE gains about 0.8 eV for each Å by which the sheet's bonds lengthen in all, which can be most of a low barrier, and rev-vdW-DF2 a third of that. On the chalcogenides that turns the relaxations' noise into up to 0.01 eV, or all of helium's well. ", "definitions": "Energies count from the free, relaxed gas and the empty sheet, unless they say otherwise. The path runs from above the sheet to below it. A height is that of the gas's centre of mass over the sheet's middle plane, as that lies about the opening. A well is a minimum in which the gas is whole, and none of its atoms lies within 1.2 times their covalent radii's sum of one of the sheet's. A minimum that fails that test counts as bonded, but for a noble gas's. The energy that is simply called the well's is that of the lowest before the path's first hump, or where the faces are alike, of any deeper one after its last, whose mirror image would come first. One within the opening is any between the first and last humps, and can lie outside the sheet. The contacts are the shortest, and the tightest for the atoms' covalent radii, and needn't be whole shells. An element's widening is the mean move, away from the gas and within the sheet's plane, of its atom that is nearest to the gas and any up to 0.3 Å further.", "empty_sheet": {"cell": "Mo27S52", "lattice_constant_A": 3.176, "faces_are_alike": false, "widest_straight_channel_radius_to_the_nuclei_A": 1.65, "cell_moment_muB": 0, "gap_between_the_cells_levels_at_Γ_eV": {"r²SCAN+rVV10": 1.05, "HSE06+D3(BJ)": 1.47}, "about": "It was relaxed from the lowest form that an earlier search, in our DFT code, had found from starts near the plain cut. One whose atoms have hopped to other sites could be lower.", "largest_move_as_the_opening_relaxed_A": 0.29}, "free_gas": {"moment_muB": 0}, "outcome": "There is no barrier to give, as the learned potential found no way on which the gas came through whole and left the sheet's atoms in their places. DFT didn't test that.", "energies": {"well_over_the_free_gas_eV": {"r²SCAN+rVV10": -0.141, "HSE06+D3(BJ)": -0.18, "rev-vdW-DF2": -0.127, "RPBE+D3(0)": -0.128}}, "agreement": {"well_over_the_free_gas": "The 4 functionals span 0.053 eV (38% of r²SCAN+rVV10's value), and agree on the sign."}, "with_tighter_settings": {"about": "r²SCAN+rVV10's energies over the free guest and the empty sheet, in eV, repeated at 600 eV with a finer grid and most metals' harder datasets, both without the finer k-mesh.", "well": {"usual": -0.141, "tighter": -0.142}}, "well": {"height_A": 4.07, "from_the_axis_A": 1.64, "closest_contacts_A": ["Ar to S 3.85", "Ar to S 3.86", "Ar to S 3.87", "Ar to S 3.88", "Ar to S 3.88", "Ar to Mo 4.39"], "bader_charge_e": -0.01, "largest_move_of_a_sheet_atom_A": 0.0, "cell_moment_muB": 0, "gap_between_the_cells_levels_at_Γ_eV": {"r²SCAN+rVV10": 1.04, "HSE06+D3(BJ)": 1.47}}, "structures": {"about": "Cartesian positions in Å, from r²SCAN+rVV10, of the guest and then of 24 of the sheet's atoms about its way.", "cell": [[14.29, 8.25, 0.0], [-14.29, 8.25, 0.0], [0.0, 0.0, 17.0]], "empty": ["Mo 3.94 -3.19 -0.04", "Mo 2.29 -0.49 -0.14", "S 3.83 -1.37 1.50", "S 3.97 -1.36 -1.61", "S -3.85 1.39 1.54", "Mo -0.71 -0.41 -0.17", "S 0.77 -1.40 -1.71", "Mo -2.32 2.27 -0.09", "S -0.83 1.37 -1.71", "Mo 0.72 2.23 -0.14", "S 2.14 1.23 1.49", "S 2.38 1.37 -1.64", "S 0.73 4.00 1.50", "S 0.81 4.12 -1.61", "Mo 3.91 2.26 0.03", "Mo -2.32 -3.16 -0.01", "S -0.73 -4.03 1.54", "S -0.78 -4.13 -1.58", "Mo 0.81 -3.15 -0.09", "S 2.34 -4.04 1.52", "S 2.36 -4.15 -1.60", "Mo -3.90 -0.43 -0.01", "S -2.17 -1.25 1.49", "S -2.34 -1.35 -1.62"], "well": ["Ar 0.81 -1.42 3.94", "Mo 3.94 -3.19 -0.04", "Mo 2.29 -0.49 -0.14", "S 3.83 -1.36 1.50", "S 3.97 -1.36 -1.61", "S -3.85 1.38 1.54", "Mo -0.71 -0.41 -0.17", "S 0.77 -1.40 -1.71", "Mo -2.32 2.27 -0.09", "S -0.83 1.37 -1.71", "Mo 0.72 2.23 -0.14", "S 2.13 1.23 1.49", "S 2.38 1.37 -1.64", "S 0.73 4.00 1.50", "S 0.81 4.12 -1.61", "Mo 3.91 2.26 0.03", "Mo -2.32 -3.16 -0.01", "S -0.73 -4.03 1.53", "S -0.78 -4.13 -1.58", "Mo 0.81 -3.15 -0.09", "S 2.34 -4.04 1.52", "S 2.36 -4.15 -1.60", "Mo -3.90 -0.43 -0.01", "S -2.17 -1.25 1.49", "S -2.34 -1.35 -1.62"]}, "run_times": ["r²SCAN+rVV10 relaxations of the perfect sheet's unit in VASP, at eight lattice constants (3 atoms): 1,317 s on 8 vCPUs (AMD EPYC).", "r²SCAN+rVV10 relaxation in VASP, with any trials of other spin states, 4 runs (79 to 80 atoms): 598 to 4,398 s each on 32 vCPUs (AMD EPYC).", "a search for resting places and paths, by the learned potential PET-MAD-S 1.6 (80 atoms): 540 s on 8 vCPUs (AMD EPYC).", "single points in VASP, with any trials of other spin states, by r²SCAN+rVV10, rev-vdW-DF2, RPBE+D3(0), 2 runs (79 to 80 atoms): 4,325 to 6,805 s each on 16 vCPUs (AMD EPYC).", "single points in VASP, with any trials of other spin states, by r²SCAN+rVV10, HSE06+D3(BJ), 2 runs (79 to 80 atoms): 2,679 to 2,683 s each on 32 vCPUs (AMD EPYC, Intel Xeon).", "single points in VASP, with any trials of other spin states, by r²SCAN+rVV10, 3 runs (1 to 80 atoms): 111 to 2,893 s each on 32 vCPUs (AMD EPYC, Intel Xeon).", "single points in VASP, with any trials of other spin states, by r²SCAN+rVV10, rev-vdW-DF2, RPBE+D3(0) (1 atoms): 309 s on 8 vCPUs (AMD EPYC).", "single points in VASP, with any trials of other spin states, by r²SCAN+rVV10, HSE06+D3(BJ) (1 atoms): 159 s on 8 vCPUs (AMD EPYC).", "single points in VASP, with any trials of other spin states, by r²SCAN+rVV10 (1 atoms): 88 s on 8 vCPUs (AMD EPYC)."]}